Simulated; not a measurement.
{"material": "amorphous Hf₇₀Si₃₀ oxide", "family": "amorphous high-κ oxides", "design": {"base": "Hf", "second": "Si", "second_percent": 30, "third": null, "third_percent": 0, "fourth": null, "fourth_percent": 0, "nitrogen": 0}, "nominal_atomic_percent": {"Hf": 23.33, "O": 66.67, "Si": 10.0}, "method": "One cell of this glass, which learned potentials quenched from the melt and DFT then relaxed. One cell's values scatter about the glass's. Springs kept the hot anions from pairing. So fast a quench leaves more disorder than a real glass has, and the composition may really crystallise or unmix. VASP then calculated the cells in r²SCAN+rVV10 at one k-point, without spin. A cell counts as relaxed if no force is over 0.15 eV/Å. A learned potential proposes how the ions follow a strain or a field, and directions in which it slides are pinned. That can leave one cell's modulus a fifth too high. The moduli are Voigt's averages, an upper bound. Neighbours are counted within 1.32 times the cation's usual distance to its three nearest anions, and their means are over the cations. The mean bond length averages each kind of bond's median. The formation energy is from the elements' crystals and molecules, whose runs had their own cutoff and k-meshes, with no correction. The electrons' responses are plain r²SCAN's. The spectrum is of independent electrons on a finer mesh, with the empty bands raised by HSE06's shift. Tauc's line is fitted where α is 30,000 to 200,000 per cm, and no gap is given where it ends well below the cells' lowest transitions. The index is at 633 nm, from ε∞ in a finite field, with that spectrum's dispersion.", "check_against_measurements": {"summary": "Against measurements on dense films and bulk glasses of oxides and oxynitrides, this method's mean error, and its root-mean-square error in a change, were: density 1% low and 5% (45 cases); Young's modulus 18% low and 21% (29 cases); index 1% high and 3% (34 cases); dielectric constant κ 3% low and 37% (76 cases); Tauc gap 13% low and 23% (31 cases, and 1 with no value). Over amorphous materials of all sorts, they were 1% high and 2% for 50 bond lengths, and 1% high and 13% for 53 coordination numbers. No formation energy or thermal conductivity was compared.", "properties": {"density": {"bar": "met", "least_change_taken_as_resolved": "12%"}, "Young's modulus": {"bar": "missed, with an error in a change of 21% (23% among films), against a bar of 11% and 64% for predicting no change", "least_change_taken_as_resolved": "26%"}, "refractive index": {"bar": "missed, with an error in a change of 4.1% among films, against a bar of 3.5% and 19% for predicting no change", "least_change_taken_as_resolved": "7%"}, "dielectric constant κ": {"bar": "missed, with an error in a change of 37% (45% among films), against a bar of 15% and 90% for predicting no change", "least_change_taken_as_resolved": "57%"}, "Tauc gap": {"bar": "missed, with an error in a change of 23%, against a bar of 9% and 39% for predicting no change", "least_change_taken_as_resolved": "26%"}, "mean bond length": {"bar": "missed, with an error in a change of 2.7% among films, against a bar of 2% and 22% for predicting no change", "least_change_taken_as_resolved": "4%"}, "mean coordination number": {"bar": "missed, with an error in a change of 13% (15% among films), against a bar of 10% and 69% for predicting no change", "least_change_taken_as_resolved": "17%"}}}, "atoms_in_the_cell": {"Hf": 23, "O": 66, "Si": 10}, "density_g_per_cm3": 7.357, "youngs_modulus_gpa": 143.796, "mean_coordination": 5.727, "mean_bond_length_angstrom": 2.017, "formation_energy_ev_per_atom": -3.5, "static_dielectric_constant": 13.762, "refractive_index": 1.929, "tauc_gap_ev": 5.83, "bulk_modulus_gpa": 116.903, "shear_modulus_gpa": 55.52, "electronic_dielectric_constant": 3.632, "hse06_gap_between_levels_at_gamma_ev": 5.699, "failures": [], "structure_from_the_learned_potential": {"cubic_cell_side_angstrom": 10.727, "positions_angstrom": {"Hf": [[5.074, 6.128, 2.721], [0.26, 8.242, 1.707], [6.634, 1.151, 3.746], [3.266, 0.708, 6.694], [4.771, 9.188, 4.715], [10.113, 1.503, 6.23], [1.762, 9.512, 9.679], [7.962, 3.644, 5.27], [1.689, 4.771, 0.956], [10.444, 4.269, 8.195], [1.857, 2.116, 9.519], [7.345, 5.125, 8.527], [5.898, 0.426, 0.005], [10.023, 7.66, 8.636], [6.854, 7.949, 10.306], [9.273, 0.123, 9.166], [4.561, 3.005, 1.383], [2.668, 4.762, 6.085], [1.253, 10.688, 4.175], [6.973, 7.08, 5.539], [4.753, 7.779, 7.797], [7.336, 8.84, 2.608], [6.451, 10.385, 7.464]], "O": [[6.071, 7.279, 1.379], [5.956, 6.581, 8.946], [6.929, 9.61, 0.755], [3.973, 0.257, 0.545], [10.58, 5.674, 0.363], [9.301, 0.37, 0.357], [1.895, 6.147, 4.931], [0.384, 1.954, 4.41], [2.75, 2.924, 0.477], [2.341, 0.743, 2.657], [2.878, 8.003, 8.807], [0.837, 3.774, 9.794], [6.11, 10.694, 5.454], [10.698, 10.262, 2.395], [9.799, 8.093, 6.693], [7.289, 5.322, 6.431], [7.466, 2.969, 3.24], [8.651, 4.68, 1.654], [1.349, 0.708, 6.225], [8.364, 1.64, 5.148], [0.141, 9.66, 8.534], [9.042, 8.023, 1.966], [7.281, 0.637, 9.115], [3.416, 2.662, 5.731], [4.646, 2.348, 3.342], [6.183, 1.542, 1.578], [6.81, 8.358, 7.083], [8.187, 0.06, 2.82], [6.027, 4.469, 1.56], [0.967, 3.835, 2.553], [5.949, 3.786, 8.15], [5.592, 9.247, 9.21], [5.655, 10.101, 3.141], [4.947, 7.284, 5.87], [0.893, 6.222, 8.325], [8.188, 8.637, 4.772], [4.293, 4.743, 4.656], [2.173, 9.213, 1.045], [8.075, 6.284, 10.321], [10.167, 10.326, 5.132], [6.973, 5.395, 3.72], [9.807, 2.097, 2.224], [6.11, 7.717, 3.825], [10.52, 1.642, 8.41], [3.651, 7.522, 3.453], [5.11, 1.259, 7.748], [3.643, 4.886, 1.936], [1.228, 8.557, 3.761], [3.408, 5.9, 7.627], [2.577, 0.313, 8.548], [5.207, 2.398, 10.169], [1.428, 0.587, 0.086], [6.056, 2.754, 5.343], [9.119, 3.29, 6.934], [1.411, 6.595, 2.272], [2.749, 5.825, 10.28], [9.198, 5.886, 8.011], [8.6, 10.47, 7.02], [3.151, 10.33, 4.874], [1.067, 3.864, 6.779], [3.331, 2.932, 8.368], [8.506, 8.789, 9.37], [4.408, 9.613, 6.898], [8.775, 4.029, 9.729], [0.379, 8.124, 10.413], [9.614, 4.061, 4.211]], "Si": [[2.07, 7.151, 3.677], [4.62, 3.156, 4.748], [9.5, 0.552, 1.945], [9.181, 9.321, 5.887], [7.355, 4.357, 2.493], [4.921, 2.658, 8.589], [9.096, 5.143, 0.194], [10.544, 3.062, 3.329], [2.53, 0.077, 1.248], [2.407, 6.386, 8.861]]}}, "structure_relaxed_by_dft": {"cubic_cell_side_angstrom": 10.71, "positions_angstrom": {"Hf": [[5.061, 6.11, 2.725], [0.261, 8.229, 1.7], [6.626, 1.145, 3.741], [3.271, 0.689, 6.674], [4.759, 9.15, 4.71], [10.118, 1.525, 6.216], [1.766, 9.502, 9.656], [7.945, 3.643, 5.279], [1.699, 4.759, 0.948], [10.426, 4.277, 8.192], [1.838, 2.108, 9.501], [7.326, 5.119, 8.52], [5.903, 0.424, 10.696], [10.004, 7.653, 8.617], [6.841, 7.939, 10.296], [9.26, 0.114, 9.137], [4.555, 2.983, 1.379], [2.661, 4.735, 6.072], [1.257, 10.669, 4.165], [6.982, 7.061, 5.526], [4.747, 7.765, 7.78], [7.314, 8.82, 2.606], [6.441, 10.367, 7.449]], "O": [[6.06, 7.268, 1.383], [5.953, 6.581, 8.929], [6.914, 9.598, 0.754], [3.966, 0.274, 0.523], [10.571, 5.693, 0.345], [9.283, 0.356, 0.348], [1.879, 6.134, 4.936], [0.381, 1.947, 4.388], [2.742, 2.909, 0.475], [2.346, 0.752, 2.653], [2.874, 7.989, 8.791], [0.829, 3.773, 9.797], [6.068, 10.695, 5.449], [10.689, 10.25, 2.389], [9.747, 8.057, 6.666], [7.281, 5.313, 6.437], [7.453, 2.956, 3.245], [8.65, 4.68, 1.662], [1.359, 0.731, 6.206], [8.355, 1.637, 5.153], [0.147, 9.633, 8.488], [9.02, 8.015, 1.943], [7.278, 0.646, 9.086], [3.417, 2.661, 5.727], [4.637, 2.335, 3.339], [6.168, 1.525, 1.578], [6.787, 8.348, 7.063], [8.173, 0.058, 2.814], [6.02, 4.456, 1.583], [0.967, 3.835, 2.545], [5.936, 3.782, 8.121], [5.584, 9.246, 9.192], [5.649, 10.065, 3.145], [4.955, 7.242, 5.864], [0.891, 6.216, 8.323], [8.159, 8.647, 4.75], [4.289, 4.743, 4.628], [2.185, 9.19, 1.048], [8.048, 6.272, 10.318], [10.165, 10.316, 5.139], [6.982, 5.383, 3.739], [9.787, 2.101, 2.201], [6.098, 7.685, 3.82], [10.513, 1.64, 8.404], [3.639, 7.506, 3.464], [5.088, 1.252, 7.752], [3.632, 4.867, 1.931], [1.212, 8.539, 3.756], [3.398, 5.881, 7.603], [2.573, 0.314, 8.528], [5.212, 2.407, 10.156], [1.421, 0.578, 0.086], [6.048, 2.757, 5.345], [9.114, 3.295, 6.93], [1.412, 6.58, 2.262], [2.77, 5.815, 10.263], [9.176, 5.88, 8.012], [8.573, 10.436, 7.009], [3.141, 10.298, 4.864], [1.068, 3.835, 6.776], [3.316, 2.948, 8.366], [8.482, 8.775, 9.345], [4.393, 9.581, 6.879], [8.762, 4.026, 9.716], [0.361, 8.149, 10.395], [9.592, 4.054, 4.206]], "Si": [[2.054, 7.133, 3.677], [4.617, 3.155, 4.736], [9.483, 0.549, 1.935], [9.164, 9.31, 5.869], [7.357, 4.348, 2.503], [4.906, 2.662, 8.577], [9.087, 5.145, 0.199], [10.521, 3.061, 3.314], [2.533, 0.077, 1.246], [2.413, 6.373, 8.843]]}}, "run_times": ["melt and quench on the learned potential PET-MAD-S 1.6 (with VASP's single points, to correct its pressure), 6 runs (99 to 102 atoms): 3,940 to 8,646 s each on 4 vCPUs (AMD EPYC, Intel Xeon).", "r²SCAN+rVV10 relaxation in VASP, 6 runs (99 to 102 atoms): 384 to 1,105 s each on 16 vCPUs (AMD EPYC).", "r²SCAN response to a field in VASP, 4 runs (99 to 102 atoms): 1,134 to 2,073 s each on 16 vCPUs (AMD EPYC).", "r²SCAN+rVV10 force constants in VASP, 4 runs (99 to 102 atoms): 495 to 768 s each on 16 vCPUs (AMD EPYC, Intel Xeon).", "r²SCAN+rVV10 elastic constants in VASP, 6 runs (99 to 102 atoms): 846 to 1,437 s each on 16 vCPUs (AMD EPYC).", "HSE06 levels in VASP, 4 runs (99 to 102 atoms): 146 to 284 s each on 16 vCPUs (AMD EPYC, Intel Xeon).", "r²SCAN optical spectrum in VASP, 4 runs (99 to 102 atoms): 409 to 1,078 s each on 16 vCPUs (AMD EPYC, Intel Xeon)."]}